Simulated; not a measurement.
{"formula": "Sc2VFe5B2", "space_group": "P4/mbm", "property": "orbital make-up of the electronic states", "method": {"name": "r²SCAN, with Löwdin's projections of the states", "program": "our DFT code", "known_error": "In our tests on 61 crystals, our DFT code and VASP agreed within 0.05 eV on a centre and 1 point on a share nine times in ten, but another choice of orbitals often changes a share by 10 to 60% of itself, and typically moves a centre by 0.1 eV, or by 0.3 for an early metal's d and 0.7 for a metal's p."}, "notes": ["Our DFT code projects the states on free atoms' orbitals, made orthogonal by Löwdin's method, and our own script averages over energy, so counts and shares are approximate.", "A shell's centre is the mean energy of the middle 80% of its filled states, over all its element's atoms, and its marks are the means around their 10% and 90% points. Its count includes its share of the bonds, so a formally empty shell has one too.", "Energies are from the Fermi level, and states are counted down to −12 eV, or −17 for Sc 3d, V 3d and B 2p. A shell may have gaps between its marks, so its centre is a mean and needn't be a level. Weight in a distant band can pull a mark far out, and the centre too.", "Densities of states are of both spins, and are converged to about 5%, except beside narrow peaks and in dips. Those at the Fermi level are averaged over about 0.1 eV, so beside a steep edge they take in its tail.", "The rest of the states lies in shells that aren't named, such as most elements' outer s, or in no orbital, as between the atoms. Most metals' empty p shells aren't projected on, so their neighbours' counts and shares take in part of that weight.", "The d shell of Sc is wide enough to take in part of the neighbours' states, so its weight in the filled states and at the Fermi level can be too high.", "The remaining notes are on the crystal's structure and ground state.", "r²SCAN puts the magnetic metals Cr, Fe and Co too low in energy beside many of their compounds, so one that has been made can seem unstable, most of all where that element is among its competing phases.", "r²SCAN can give a metal moments that are too large, or that the real one lacks, and can choose the wrong order."], "caution": "The crystal's structure or ground state is in some doubt; see the notes after the results.", "values": {"filled_shells": {"Sc 3d": {"electrons_per_atom": 2.0, "centre_eV": -2.3, "lower_mark_eV": -5.5, "upper_mark_eV": -0.5}, "V 3d": {"electrons_per_atom": 3.9, "centre_eV": -2.2, "lower_mark_eV": -3.8, "upper_mark_eV": -0.8}, "Fe 3d": {"electrons_per_atom": 6.8, "centre_eV": -2.63, "lower_mark_eV": -4.4, "upper_mark_eV": -0.8}, "B 2p": {"electrons_per_atom": 2.8, "centre_eV": -3.73, "lower_mark_eV": -5.9, "upper_mark_eV": -1.2}}, "states_at_the_fermi_level_per_eV_per_atom": 0.58, "mean_states_per_eV_per_atom_in_ranges_from_the_fermi_level": {"−1.5 to 0 eV": 0.79, "−0.3 to 0 eV": 0.55, "0 to 0.3 eV": 0.78, "0 to 1.5 eV": 0.88}, "shares_at_the_fermi_level_percent": {"Fe 3d": 65, "Sc 3d": 15, "V 3d": 6, "B 2p": 4, "the rest": 10}, "states_at_the_fermi_level_per_eV_per_atom_of_its_element": {"Sc 3d": 0.44, "V 3d": 0.37, "Fe 3d": 0.76, "B 2p": 0.11}}, "structure": {"cell": {"a": 8.876, "c": 3.018}, "sites": [["Sc", "4g", 0.1697, 0.6697, 0], ["V", "2a", 0, 0, 0], ["Fe", "2c", 0, 0.5, 0.5], ["Fe", "8j", 0.0674, 0.2156, 0.5], ["B", "4g", 0.3802, 0.8802, 0]], "relaxed_in": "r²SCAN", "starting_structure": "a calculated one from the Alexandria database"}, "ground_state": {"method": "r²SCAN", "program": "our DFT code", "energy_above_hull_meV_per_atom": 208, "magnetic_order": "antiferromagnetic", "kind_of_order_is_decided_in_this_method": false}, "notes_on_the_results": {"notes": ["Within 1.5 eV of the Fermi level the density of states, per eV and atom and averaged over about 0.1 eV, is highest (1.34) at +1.45 eV. Within 1.5 eV of the Fermi level it is lowest (0.50) at −0.25 eV.", "The remaining notes are on the crystal's structure and ground state.", "The magnetic order is undecided, since the lowest states are too close to rank with confidence.", "In its magnetic order, a distortion strains the crystal by up to 0.4% and shifts atoms by up to 0.02 Å, which is averaged out in the structure that is given."]}, "run_times": {"this_property": ["Our DFT code, r²SCAN single point with density of states (20 atoms, 192 k-points, 1,408-point k-mesh for the density of states, spin-polarised): 5.5 min on 16 vCPUs (Intel Xeon)."]}}